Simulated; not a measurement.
{"formula": "Tl2V3Br8", "space_group": "C2/m", "property": "relaxed structure and formation energy", "method": {"name": "r²SCAN+U+rVV10 (U = 1 eV on V)", "program": "our DFT code", "known_error": "On oxides and halides with a U in our tests, it missed measured formation enthalpies by 0.03 eV per atom and volumes by 2% on average. Its competing phases and elements may have used any of our builds. Put on one zero, their energies agreed within 0.13 meV per atom in nine of ten, but about one magnetic run in fifty ended in another state."}, "notes": ["A learned potential took the relaxation's first steps, and DFT finished it. No distortion of lower symmetry was looked for, except any that an order of spins or orbitals brings, so the crystal may be unstable against one.", "The values with spin–orbit coupling rest on a further run, with no atom moved and the spins started along c. All the others leave it out. In our tests on six compounds, our DFT code and VASP differed by 0.01 eV per atom on average in the coupling's effect on the formation energy.", "The hull is built from a list of measured and predicted phases of these elements, in the same method. Most of those were relaxed by a learned potential and then loosely by DFT, which in a few left the potential's cell as it was.", "The energies of the metals with a U, and of O₂, F₂ and Cl₂, each have a shift that is fitted to measured formation enthalpies.", "A label such as V1 counts that element's sites, in the structure's order.", "The formation energy is relative to hcp Tl, V's fitted energy and solid Br₂.", "Our list of phases has no other structure of this formula, so none was compared.", "In our tests on five chlorides and bromides, the gap in r²SCAN with a U was up to 1.5 eV too narrow.", "With spin–orbit coupling a gap in r²SCAN+U+rVV10 is usually too narrow, so it needn't be nearer the real one than the gap without.", "r²SCAN+U+rVV10 can choose the wrong magnetic order, or give one to a crystal that really has none."], "caution": "Some of these results are doubtful; see the notes after them.", "structure": {"cell": {"a": 15.881, "b": 7.701, "c": 6.784, "beta": 106.47}, "sites": [["Tl", "4i", 0.2604, 0, 0.8337], ["V", "2a", 0, 0, 0], ["V", "4h", 0, 0.2538, 0.5], ["Br", "4i", 0.0971, 0, 0.3935], ["Br", "4i", 0.3954, 0, 0.5613], ["Br", "8j", 0.0946, 0.2412, 0.8898]], "relaxed_in": "r²SCAN+U+rVV10 (U = 1 eV on V)", "before_relaxation": {"source": "a calculated one from the Alexandria database", "space_group": "C2/m", "cell": {"a": 15.997, "b": 7.914, "c": 6.862, "beta": 106.82}, "sites": [["Tl", "4i", 0.2685, 0, 0.8354], ["V", "2a", 0, 0, 0], ["V", "4h", 0, 0.2519, 0.5], ["Br", "4i", 0.0923, 0, 0.3933], ["Br", "4i", 0.3997, 0, 0.5549], ["Br", "8j", 0.0936, 0.232, 0.8858]]}}, "values": {"formation_energy_eV_per_atom": -1.081, "energy_above_hull_meV_per_atom": 58, "band_gap_eV": 2.55, "gap_is_direct": true, "least_direct_gap_eV": 2.55, "density_g_per_cm3": 5.01, "volume_Å3_per_atom": 30.6, "magnetic_order": "ferrimagnetic", "kind_of_order_is_decided_in_this_method": false, "net_moment_μB_per_formula_unit": 3.0, "formation_energy_with_spin_orbit_eV_per_atom": -1.051, "band_gap_with_spin_orbit_eV": 2.4, "dimensions_of_bonding": 3, "is_polar": false, "nearest_neighbours_Å": {"V–Br": 2.63, "Tl–Br": 3.2}, "neighbours": {"Tl": "6 Br at 3.20 to 3.35 Å [TlBr₆ trigonal prism]", "V1": "6 Br (4 at 2.63 and 2 at 2.68 Å) [VBr₆ octahedron, angles 86 to 94°]", "V2": "6 Br (2 at 2.63, 2 at 2.65 and 2 at 2.71 Å) [VBr₆ octahedron, angles 85 to 94°]", "Br1": "3 V (1 at 2.68 and 2 at 2.71 Å) and 1 Tl at 3.35 Å", "Br2": "2 V at 2.63 Å (92° apart) and 1 Tl at 3.20 Å", "Br3": "2 V at 2.63 and 2.65 Å (96° apart) and 2 Tl at 3.22 and 3.33 Å"}, "shortest_distances_of_other_pairs_Å": {"V–V": 3.79}, "lowest_mixture_of_other_formulas": [{"formula": "TlVBr3", "space_group": "Pnma", "share_of_atoms": 0.769, "formation_energy_eV_per_atom": -1.117, "structure_is_by_analogy": true}, {"formula": "VBr2", "space_group": "P-3m1", "share_of_atoms": 0.231, "formation_energy_eV_per_atom": -1.209, "structure_is_from": "the Materials Project"}], "energy_above_that_mixture_meV_per_atom": 58}, "notes_on_the_results": {"notes": ["Through its 6 Br, Tl shares edges with 2 Tl and 3 V, and corners with 7 V. Through its 6 Br, V1 shares edges with 2 Tl and 4 V, and corners with 6 Tl. Through its 6 Br, V2 shares edges with 2 Tl and 4 V, and corners with 4 Tl.", "The magnetic order is undecided, since the lowest states are too close to rank with confidence.", "The gap depends on the order: in r²SCAN+U+rVV10 and on the same k-points, another state, with opposed spins and no net moment, has a gap that is 0.08 eV narrower.", "In its magnetic order, a distortion shifts atoms by up to 0.01 Å, which is averaged out in the structure that is given.", "Occupations of the d shells' natural orbitals, out of 1 for each spin, with U = 1 eV on V: V1, majority 0.99 × 3, 0.18, 0.16 and minority 0.14, 0.12, 0.04, 0.03 × 2; V2, majority 0.99 × 3, 0.17, 0.16 and minority 0.13, 0.12, 0.03 × 3.", "The band gap is direct, at the zone-boundary point k = (0.5, 0.5, −0.5). Both edges of the gap belong to the majority spin. The valence bands are as high at a point near k = (1.04, 0.41, −0.39), to within 0.01 eV. Here k is in the reciprocal axes of the conventional cell."]}, "run_times": {"relaxation_and_ground_state": ["The learned potential PET-OMat, first guess at the structure, which DFT may not use (13 atoms): 11 s on 4 vCPUs (AMD EPYC).", "Our DFT code, r²SCAN+U+rVV10 single point, 7 runs (13 atoms): from 9 s (30 k-points, light settings) to 35 s (30 k-points, spin-polarised, light settings) on 4 vCPUs (Intel Xeon), summing to 2.7 min.", "Our DFT code, r²SCAN+U+rVV10 single point, 10 runs (spin-polarised, light settings): from 10 s (13 atoms, 48 k-points) to 27 s (26 atoms, 16 k-points) on 16 vCPUs (Intel Xeon), summing to 2.5 min.", "Our DFT code, r²SCAN+U+rVV10 relaxation, 7 runs (spin-polarised): from 19 s (13 atoms, 30 k-points, 6 steps) to 82 s (26 atoms, 60 k-points, 2 steps) on 16 vCPUs (Intel Xeon), summing to 4.2 min.", "Our DFT code, r²SCAN+U+rVV10 single point with band energies, 4 runs (13 atoms, spin-polarised): from 15 s (24 k-points, bands at 17 k-points) to 80 s (120 k-points, bands at 81 k-points) on 16 vCPUs (Intel Xeon), summing to 3.0 min.", "Our DFT code, r²SCAN+U+rVV10+SOC single point with band energies, 2 runs (13 atoms, 24 k-points): 50 s (bands at 17 k-points) and 57 s (with a search for the band edges over many further k-points) on 16 vCPUs (Intel Xeon).", "Together these used 3.3 vCPU-hours."]}}